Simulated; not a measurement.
{"formula": "SrAgIn2", "space_group": "Cmcm", "property": "plasma frequency and Fermi velocity", "method": {"name": "r²SCAN", "program": "The DFT code and BoltzTraP2 26.3.1", "known_error": "In our tests on 28 metals, its plasma frequencies missed the measured ones by 13% in the median and were mostly too high, most of all in the magnets Fe and FeSn, at 1.7 and 2.6 times the measured."}, "notes": ["BoltzTraP2 interpolated the bands from 428 irreducible k-points. The sums over the Fermi surface are at 300 K, without spin–orbit coupling. The plasma frequency is Drude's, unscreened. All electrons are taken to have one mean free path λ, which isn't calculated. Correlations that make electrons heavier are left out."], "structure": {"cell": {"a": 4.816, "b": 11.277, "c": 7.664}, "sites": [["Sr", "4c", 0, 0.0781, 0.25], ["Ag", "4c", 0, 0.7902, 0.25], ["In", "8f", 0, 0.364, 0.0552]], "relaxed_in": "r²SCAN", "starting_structure": "a calculated one from the Alexandria database"}, "values": {"plasma_frequency_eV": 4.0, "rms_fermi_velocity_1e5_m_per_s": 7.09, "resistivity_times_mean_free_path_1e-16_ohm_m2": 23.1, "lowest_plasma_frequency_eV": 3.54, "highest_plasma_frequency_eV": 4.31, "resistivity_times_mean_free_path_along_best_axis_1e-16_ohm_m2": 19.2, "resistivity_times_mean_free_path_along_worst_axis_1e-16_ohm_m2": 28.6}, "ground_state": {"method": "r²SCAN", "program": "dft", "energy_above_hull_meV_per_atom": 23, "magnetic_order": "none"}, "notes_on_the_results": {"notes": ["The plasma frequency is 4.31 eV along a, 4.11 along b and 3.54 along c, with a root mean square of 4.00. On their own k-mesh, these sums have 0.32 states per eV and atom at the Fermi level.", "The resistivity times λ is 19.2 × 10⁻¹⁶ Ω m² along a, 23.3 along b and 28.6 along c, with a harmonic mean of 23.1."]}, "run_times": {"this_property": ["r²SCAN single point with band energies (8 atoms, 240 k-points, bands at 70 k-points): 23 s on 4 vCPUs (AMD EPYC).", "r²SCAN single point with band energies, 4 runs (8 atoms, 240 k-points): from 13 s (bands at 172 k-points) to 25 s (bands at 320 k-points) on 16 vCPUs (AMD EPYC), summing to 66 s.", "BoltzTraP2, band interpolation and Boltzmann transport, 3 runs (8 atoms, 5 bands): from 6 s (70 irreducible k-points) to 12 s (428 irreducible k-points) on 4 vCPUs (Intel Xeon), summing to 25 s.", "Together these used 21 vCPU-minutes."]}}